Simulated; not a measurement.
{"formula": "CaLaPtGa", "space_group": "Amm2", "property": "optical response and colour of a metal", "method": {"name": "r²SCAN", "program": "dft", "known_error": "In our tests on 21 metals, its reflectance near 633 nm missed the measured one by 4 percentage points in the median, but by 19 to 28 in copper, TiN and AuAl₂, and in an earlier test by 38 in VN."}, "notes": ["The spectrum is that of independent particles, without local fields or spin–orbit coupling. The free electrons' damping isn't calculated, but taken as 0.1 eV. The transitions between bands are smeared by 0.1 eV, and their lifetimes, which would smooth peaks and dips, are left out.", "A reflectance is a flat surface's at normal incidence, and the colour is that of its mirror reflection in daylight. They and ε are means over polarisations. The film is free-standing and has that mean ε, and the sunlight is AM1.5G. The sphere is far smaller than the wavelength, and a value for a range is a mean over photon energy.", "r²SCAN misplaces the f levels of La, so the transitions from or to them are unreliable.", "The lowest plasmon is taken as the first energy at which ε₁ rises through zero with an ε₂ under 2, or under 5 if that zero is sharp. The strongest peak of energy loss can lie far higher. Over 8 eV ε₁ often grazes zero, so the plasmon can be many eV wide, and another zero could have counted. Its energy hasn't been tested against measurement."], "values": {"unscreened_plasma_energy_of_free_electrons_eV": 3.3, "least_unscreened_plasma_energy_over_polarisations_eV": 2.72, "polarisation_of_plasmon_and_onset": "along b", "lowest_plasmon_eV": 12.31, "interband_onset_eV": null, "reflectance_percent": {"450 nm": 44, "550 nm": 49, "633 nm": 59, "650 nm": 61}, "permittivity_at_633_nm": {"ε1": -7.5, "ε2": 12}, "interband_ε2": {"0.5 eV": 64, "0.75 eV": 42, "1 eV": 51, "1.25 eV": 28, "1.5 eV": 19, "2 eV": 11, "3 eV": 8.8, "5 eV": 5.5}, "plasmonic_quality_−ε1/ε2_at_633_nm": 0.63, "colour_CIELAB": {"L*": 76, "a*": 7, "b*": 7, "C*": 10}, "sunlight_absorbed_by_an_opaque_piece_percent": 40, "daylight_through_a_10_nm_film_percent": 41, "width_of_hyperbolic_range_eV": 0.0, "absorption_of_a_small_sphere_in_water_um2_per_um3": {"400 to 700 nm": 25, "700 to 1350 nm": 5.4}, "mean_interband_ε2_from_800_to_2500_nm": 40}, "structure": {"cell": {"a": 4.207, "b": 4.191, "c": 11.613}, "sites": [["Ca", "2a", 0, 0, 0], ["La", "2b", 0.5, 0, 0.2849], ["Pt", "2a", 0, 0, 0.7149], ["Ga", "2b", 0.5, 0, 0.5742]], "relaxed_in": "r²SCAN", "starting_structure": "a calculated one from the Alexandria database"}, "ground_state": {"method": "r²SCAN", "program": "dft", "energy_above_hull_meV_per_atom": 70, "magnetic_order": "none"}, "notes_on_the_results": {"notes": ["The free electrons' plasma energy is 3.30 eV (3.5 along a, 3.6 along b and 2.7 along c). The plasmon is given for light polarised along b, where the crystal conducts best. That polarisation's ε₁ first rises through zero at 0.61 eV, but with an ε₂ of 51 that is too damped to count as a plasmon. The lowest zero that is sharp, or has little loss, is the plasmon at 12.31 eV.", "For light polarised along b, the ε₂ of the transitions between bands is already over 1 at 0.3 eV, the lowest energy that is looked at, so no onset is given. A clear window, in which it stays under 1 just above the plasmon, is looked for only where the plasmon lies under 5 eV.", "At 633 nm, by axis, ε is −13 + 18i along a, −3.5 + 7.1i along b and −5.6 + 11i along c. Depending on the polarisation, it reflects 69% along a, 50% along b and 57% along c, a contrast of 19 points.", "Between 0.5 and 5 eV, a small sphere of it in water absorbs with its most prominent peak at 3.20 eV, where its cross-section for each volume is 46 μm² per μm³ and ε is −1.2 + 5.0i for the polarisation that absorbs most. By 5 eV that cross-section has risen further, to 71. The sphere's plasmon needs ε₁ near −3.5 and a small ε₂.", "From 2.32 eV to 4.46 eV, ε₁ is negative for one polarisation and positive for another, and that is the widest of several such stretches. But to count as hyperbolic it has to be larger in size than ε₂ in both, and no such range is 0.05 eV wide. Within that stretch it comes nearest at 3.98 eV, where ε is −2.2 + 7.7i along a, −0.60 + 7.5i along b and 2.5 + 8.5i along c."]}, "run_times": {"this_property": ["r²SCAN single point with independent-particle optics (4 atoms, 576 k-points, 78 bands, k·p interpolation between the k-points): 62 s on 4 vCPUs (AMD EPYC)."]}}